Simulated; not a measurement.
{"formula": "Cs2BaZnF6", "space_group": "Fm-3m", "property": "spin–orbit splittings at the band edges", "method": {"name": "r²SCAN with spin–orbit coupling", "program": "dft", "known_error": "In our tests on 11 semiconductors with no atom heavier than tellurium, r²SCAN's split-off energies were typically 5% under the measured ones (in Carrier and Wei, arXiv:cond-mat/0403409), while its gaps are usually too narrow, and its spin splittings have had only one test against measurement (Sakano et al., arXiv:1205.3005)."}, "notes": ["The bands, and so the gap, were made self-consistent with spin–orbit coupling, with no atom moved.", "The crystal has an inversion, which with time reversal keeps every level twofold, so no band's spins are split.", "The remaining notes are on the crystal's structure and ground state.", "The gap of a halide in r²SCAN is typically 25 to 35% too narrow, by our tests."], "values": {"r²SCAN_gap_without_the_coupling_eV": 6.01, "r²SCAN_gap_with_the_coupling_eV": 5.97, "valence_top_at": "L", "conduction_bottom_at": "Γ", "valence_spin_splitting_meV": 0, "valence_spin_splitting_coefficient_α_eV_Å": 0, "conduction_spin_splitting_meV": 0, "conduction_spin_splitting_coefficient_α_eV_Å": 0}, "structure": {"cell": {"a": 9.175}, "sites": [["Cs", "8c", 0.25, 0.25, 0.25], ["Ba", "4a", 0, 0, 0], ["Zn", "4b", 0.5, 0.5, 0.5], ["F", "24e", 0.2768, 0, 0]], "relaxed_in": "r²SCAN", "starting_structure": "a calculated one from the Alexandria database"}, "ground_state": {"method": "r²SCAN", "program": "dft", "energy_above_hull_meV_per_atom": 38, "magnetic_order": "none"}, "notes_on_the_results": {"notes": ["Without the coupling, neither edge is a threefold level that lies clear of the other bands, so no split-off energy is given."]}, "run_times": {"this_property": ["r²SCAN+SOC single point with band energies (10 atoms, 4×4×4 k-mesh, with a search for the band edges over many further k-points): 7 s on 16 vCPUs (Intel Xeon)."]}}